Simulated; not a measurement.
{"series": "Ga in conducting carbides, on a non-metal's site", "what_changes": "the host", "about": "These values are gathered from the members' own records, and the series may have further members that aren't given here. A pair of members is compared in the methods that have both. The methods disagree on it if two put it in opposite orders, each by more than any stated margin, and it's otherwise too close to tell if one is within that margin. Signs are counted likewise. A percentage is null where the mean size is within the margin. Agreement between methods doesn't show that they're right.", "quantities": [{"quantity": "the solution energy from the guest's element, with the replaced atom going to its own pure element, in eV", "methods_and_checks": [{"for": ["TiC (C site)", "Ti₂AlC (C site)", "Ti₃SiC₂ (C site)", "Ti₃SiC₂ (Si site)", "V₂AlC (C site)", "NbC (C site)", "Mo₂C (C site)", "hexagonal MoC (C site)", "HfC (C site)", "TaC (C site)", "Ta₂C (C site)", "WC (C site)", "W₂C (C site)"], "about": "Calculated in the DFT code at 0 K, at r²SCAN's structures, which began from a learned potential's search. The other methods are single points. These solution energies haven't been checked against measurements."}, {"for": ["VC (C site)"], "about": "The other methods are single points. These solution energies haven't been checked against measurements."}], "members": [{"member": "TiC (C site)", "r²SCAN": 3.87, "PBEsol": 3.47, "RPBE": 3.58, "optB86b-vdW": 3.59}, {"member": "Ti₂AlC (C site)", "r²SCAN": 5.07, "PBEsol": 4.81, "RPBE": 4.83, "optB86b-vdW": 4.8}, {"member": "Ti₃SiC₂ (C site)", "r²SCAN": 4.64, "PBEsol": 4.42, "RPBE": 4.44, "optB86b-vdW": 4.43}, {"member": "Ti₃SiC₂ (Si site)", "r²SCAN": -0.03, "PBEsol": 0.18, "RPBE": 0.05, "optB86b-vdW": 0.08}, {"member": "VC (C site)"}, {"member": "V₂AlC (C site)", "r²SCAN": 5.52, "PBEsol": 5.36, "RPBE": 5.29, "optB86b-vdW": 5.28}, {"member": "NbC (C site)", "note": "Its own record lists a doubt.", "r²SCAN": 3.73, "PBEsol": 3.48, "RPBE": 3.63, "optB86b-vdW": 3.58}, {"member": "Mo₂C (C site)", "r²SCAN": 4.5, "PBEsol": 4.66, "RPBE": 4.57, "optB86b-vdW": 4.56}, {"member": "hexagonal MoC (C site)", "r²SCAN": 4.93, "PBEsol": 4.85, "RPBE": 4.86, "optB86b-vdW": 4.83}, {"member": "HfC (C site)", "r²SCAN": 4.12, "PBEsol": 3.68, "RPBE": 3.89, "optB86b-vdW": 3.84}, {"member": "TaC (C site)", "r²SCAN": 4.65, "PBEsol": 4.34, "RPBE": 4.54, "optB86b-vdW": 4.43}, {"member": "Ta₂C (C site)", "r²SCAN": 5.71, "PBEsol": 5.58, "RPBE": 5.66, "optB86b-vdW": 5.57}, {"member": "WC (C site)", "r²SCAN": 6.01, "PBEsol": 5.81, "RPBE": 5.89, "optB86b-vdW": 5.82}, {"member": "W₂C (C site)", "r²SCAN": 4.68, "PBEsol": 4.89, "RPBE": 4.8, "optB86b-vdW": 4.73}]}, {"quantity": "the migration barrier of the guest and a vacancy as a pair, along the easiest direction, in eV", "methods_and_checks": [{"for": ["TiC (C site)", "Ti₃SiC₂ (Si site)", "NbC (C site)", "hexagonal MoC (C site)", "HfC (C site)", "TaC (C site)", "WC (C site)"], "about": "Calculated in the DFT code at 0 K, at r²SCAN's structures, which began from a learned potential's search. The other methods are single points. In compounds, activation energies were on average 51% off the measured ones, and 9 of 10 were too high. That misses our mark for the values."}, {"for": ["VC (C site)"], "about": "The other methods are single points. In compounds, activation energies were on average 51% off the measured ones, and 9 of 10 were too high. That misses our mark for the values."}], "members": [{"member": "TiC (C site)", "r²SCAN": 2.68, "PBEsol": 2.67, "RPBE": 2.43, "optB86b-vdW": 2.71}, {"member": "Ti₃SiC₂ (Si site)", "r²SCAN": 0.86, "PBEsol": 0.9, "RPBE": 0.86, "optB86b-vdW": 0.88}, {"member": "VC (C site)"}, {"member": "NbC (C site)", "note": "Its own record lists a doubt.", "r²SCAN": 2.69, "PBEsol": 2.82, "RPBE": 2.59, "optB86b-vdW": 2.83}, {"member": "hexagonal MoC (C site)", "r²SCAN": 2.42, "PBEsol": 2.23, "RPBE": 2.12, "optB86b-vdW": 2.25}, {"member": "HfC (C site)", "r²SCAN": 3.38, "PBEsol": 3.24, "RPBE": 3.07, "optB86b-vdW": 3.34}, {"member": "TaC (C site)", "r²SCAN": 3.44, "PBEsol": 3.42, "RPBE": 3.23, "optB86b-vdW": 3.42}, {"member": "WC (C site)", "r²SCAN": 3.51, "PBEsol": 3.17, "RPBE": 3.14, "optB86b-vdW": 3.22}]}, {"quantity": "the activation energy at a fixed concentration of vacancies, in eV", "methods_and_checks": [{"for": ["TiC (C site)", "Ti₃SiC₂ (Si site)", "NbC (C site)", "hexagonal MoC (C site)", "HfC (C site)", "TaC (C site)", "WC (C site)"], "about": "Calculated in the DFT code at 0 K, at r²SCAN's structures, which began from a learned potential's search. The other methods are single points. In compounds, activation energies were on average 51% off the measured ones, and 9 of 10 were too high. That misses our mark for the values."}, {"for": ["VC (C site)"], "about": "The other methods are single points. In compounds, activation energies were on average 51% off the measured ones, and 9 of 10 were too high. That misses our mark for the values."}], "members": [{"member": "TiC (C site)", "r²SCAN": 2.61, "PBEsol": 2.59, "RPBE": 2.35, "optB86b-vdW": 2.64}, {"member": "Ti₃SiC₂ (Si site)", "r²SCAN": 0.89, "PBEsol": 0.91, "RPBE": 0.87, "optB86b-vdW": 0.9}, {"member": "VC (C site)"}, {"member": "NbC (C site)", "note": "Its own record lists a doubt.", "r²SCAN": 2.72, "PBEsol": 2.84, "RPBE": 2.6, "optB86b-vdW": 2.86}, {"member": "hexagonal MoC (C site)", "r²SCAN": 2.09, "PBEsol": 1.91, "RPBE": 1.8, "optB86b-vdW": 1.93}, {"member": "HfC (C site)", "r²SCAN": 3.27, "PBEsol": 3.12, "RPBE": 2.96, "optB86b-vdW": 3.22}, {"member": "TaC (C site)", "r²SCAN": 3.31, "PBEsol": 3.35, "RPBE": 3.14, "optB86b-vdW": 3.3}, {"member": "WC (C site)", "r²SCAN": 3.11, "PBEsol": 2.77, "RPBE": 2.76, "optB86b-vdW": 2.82}]}, {"quantity": "the binding energy of the lowest pair of the guest and a vacancy, positive where they attract, in eV", "methods_and_checks": [{"for": ["TiC (C site)", "Ti₃SiC₂ (Si site)", "NbC (C site)", "hexagonal MoC (C site)", "HfC (C site)", "TaC (C site)", "WC (C site)"], "about": "Calculated in the DFT code at 0 K, at r²SCAN's structures, which began from a learned potential's search. The other methods are single points. In compounds, activation energies were on average 51% off the measured ones, and 9 of 10 were too high. That misses our mark for the values."}, {"for": ["VC (C site)"], "about": "The other methods are single points. In compounds, activation energies were on average 51% off the measured ones, and 9 of 10 were too high. That misses our mark for the values."}], "members": [{"member": "TiC (C site)", "r²SCAN": 0.07, "PBEsol": 0.08, "RPBE": 0.08, "optB86b-vdW": 0.08}, {"member": "Ti₃SiC₂ (Si site)", "r²SCAN": -0.02, "PBEsol": -0.01, "RPBE": -0.01, "optB86b-vdW": -0.02}, {"member": "VC (C site)"}, {"member": "NbC (C site)", "note": "Its own record lists a doubt.", "r²SCAN": -0.03, "PBEsol": -0.02, "RPBE": -0.02, "optB86b-vdW": -0.02}, {"member": "hexagonal MoC (C site)", "r²SCAN": 0.33, "PBEsol": 0.32, "RPBE": 0.32, "optB86b-vdW": 0.32}, {"member": "HfC (C site)", "r²SCAN": 0.1, "PBEsol": 0.12, "RPBE": 0.1, "optB86b-vdW": 0.12}, {"member": "TaC (C site)", "r²SCAN": 0.13, "PBEsol": 0.07, "RPBE": 0.09, "optB86b-vdW": 0.12}, {"member": "WC (C site)", "r²SCAN": 0.4, "PBEsol": 0.4, "RPBE": 0.38, "optB86b-vdW": 0.39}]}]}